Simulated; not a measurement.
{"title": "Br• breaking the Ge–Ge back bond of (*Ge)₃GeBr, on Ge(111), with one Br on each top Ge atom", "sort": "a radical's attack on a back bond", "process": "chemical etching, by neutral molecules or atoms in a vacuum, with no ions, light or solvent", "equation": "(*Ge)₃GeBr + Br(g) → (*Ge)₂GeBr₂ + *Ge•", "notation": "A star marks an atom that is bound to the rest of the solid, a dot a dangling bond, and (g) one molecule or atom in the gas.", "surface": "Ge(111), with one Br on each top Ge atom. It was made from the H-ended face, with Br in place of each H.", "molecules": ["Br, bromine atom"], "series": [{"series": "A radical breaks one of a surface atom's bonds (the surface: Ge(111), with one Br on each top Ge atom; the site: 1; the bond: to *Ge (a back bond); the atom's end groups: Br; the atom's bonds to the solid: 3; the atom that the radical attacks: the reacting one)", "what_changes": "the etchant", "here": "Br"}, {"series": "A radical breaks one of a surface atom's bonds (the etchant: Br; the atom's end groups: Br; the atom's bonds to the solid: 3; the atom that the radical attacks: the reacting one; the kind of bond: one to the solid)", "what_changes": "the surface and its site, and where an atom has unlike bonds the one that breaks", "here": "Ge(111), with one Br on each top Ge atom; site 1; (*Ge)₃GeBr; bond to *Ge (a back bond)"}, {"series": "A radical breaks one of a surface atom's bonds (the etchant: Br; the surface: Ge(111), with one Br on each top Ge atom; the site: 1; the atom's end groups at first: Br; the atom that the radical attacks: the reacting one; the kind of bond: one to the solid; the earlier steps' gas: Br₂)", "what_changes": "the number of earlier steps on that atom", "here": "0, (*Ge)₃GeBr, bond to *Ge (a back bond)"}, {"series": "A radical breaks one of a surface atom's bonds (the etchant: X; the surface: Ge(111), with one X on each top Ge atom; the site: 1; the bond: to *Ge (a back bond); the atom's end groups: X; the atom's bonds to the solid: 3; the atom that the radical attacks: the reacting one)", "what_changes": "the halogen X", "here": "Br"}], "method": {"slab": "The slab was cut from the bulk crystal, with 3 bilayers and an H-capped back. The lowest bilayer and its H are held. For this record DFT relaxed all but the 27 held atoms of the slab's 72 (Ge₅₄H₉Br₉), in a periodic cell of 12.00 by 12.00 Å at 120° (1.25 nm²) that is 27.5 Å high.", "dft": "Plane-wave PAW DFT, with a cutoff of 510 eV (around which the plane waves fade out), a 2×2 mesh of k-points shifted from Γ by 0.5 and 0.5 of a step, Gaussian smearing of 0.01 eV and a dipole correction. Each gas is one molecule in a box, at the same cutoff. Structures were converged on r²SCAN+rVV10's own forces, to 0.03 eV/Å unless a doubt says otherwise, by our optimiser, in which a learned potential only chooses the next point. Each energy is then a single point with a search for lower electronic states, magnetic ones included. The values in HSE06-D3(BJ), rev-vdW-DF2 and RPBE are such single points on r²SCAN+rVV10's structures, and not those methods' own minima or saddles. RPBE has no dispersion term, so can put a state that dispersion binds, as it does a large adsorbed molecule, far too high. The values on a finer k-mesh are single points on the same structures.", "search": "Paths were searched with the potential PET-MAD (PET-MAD-S 1.6, learned from r²SCAN without spin), with D3(BJ) added. From 3 choices of reacting atoms it relaxed 112 poses with the bonds half made, tried to climb from 20 of them to saddles, and drove the bonds from 10 other starts, and found 15 paths, repeats included. 4 of the lowest paths were then tried in DFT. The record gives one that runs downhill from the gas if there is one, and otherwise the lowest, preferring those without side reactions. Each saddle has a negative curvature in DFT, and was followed down on both sides. A lower path, or another reaction altogether, may exist. Any barrier between the gas and the path's start wasn't searched for in DFT. Beside those counts, a second search from 35 new starts, with another learned potential, offered DFT one further path. Paths that begin after some other reaction were refused. That was so for 5 of the first search's tries, so another reaction may come first. The lowest product was also sought by a second search, from new starts. Products with no other broken bond were also sought from every side of the bond. In a further try DFT led the etchant to the bond along 5 open lines, which PET-MAD had helped to choose. On a line, one of the etchant's atoms was held near points 0.2 Å apart while the rest relaxed roughly, and was then let go. Saddles were sought freely from the humps of any line that ended as asked. Of 5 starts, 2 gave the step's new bonds with no other change, and 3 took the etchant to another atom or bond. On 1 line of the former, the saddle that was found led elsewhere. DFT then repeated 1 refused start, from this try or the earlier searches, with the same step at any atom that is equivalent by symmetry now counting. That gave no sound path that is over 0.1 eV lower.", "zero_point_terms": "They are harmonic, from the vibrations of 9 atoms at and around the reacting bonds, with all the others held.", "warnings": "The optimiser's points go through the program's interface for dynamics, which can warn of a trajectory's energy whenever the search jumps to an unrelated structure. A real change of electronic state at a given structure shows against its single point, and is then listed as a doubt."}, "known_errors": ["For five abstractions of H from silanes and germane by H or Br atoms in the gas, whose measured activation energies are 0.03 to 0.22 eV, r²SCAN+rVV10 and HSE06-D3(BJ) gave no barrier, and CCSD(T) on r²SCAN+rVV10's paths was 67% too low, so all missed our mark. The highest step of one atom's removal didn't predict the measured activation energies of eight whole etches of Si and SiO₂, and missed our mark. Three of those, all by halogens or their atoms, had a stage for which no path to a stable product was found, and the other five were off by 0.8 eV on average (about 80%).", "In a random 44 steps with a whole barrier, a harder search from another seed moved that by a mean 0.04 eV (3%), and lowered no highest saddle by over 0.05 eV, but in two it found only a barrier 0.3 or 0.5 eV (5 or 48%) higher. Of eight with a partial or stray path, it lowered one by 1.05 eV (75% of those barriers' mean). Of 11 with no barrier, it gave a saddle in one. ", "Energies are electronic ones, extrapolated to no smearing, with no zero-point, thermal or entropy terms and no spin–orbit coupling. They hold for this slab and coverage, and the slab's size wasn't varied for this case.", "A radical's barrier depends on the side from which it comes, and even a harder search can miss the best side. "], "doubts": ["Semilocal DFT spreads an unpaired electron too widely, which usually lowers a radical's barriers, and can remove them.", "Spin–orbit coupling is left out. It lowers a free halogen atom more than a bound one, so energies from the gas are too low, slightly for Cl and most for I.", "Some of these results are doubtful; see the notes after them."], "reacting_bonds": {"mechanism_searched": "The radical binds to the reacting Ge atom, and the bond parts. An attack on the bond's other atom is another step.", "site_and_mechanism": "directly", "bonds_to_form": ["Ge46–Br73"], "bonds_to_break": ["Ge46–Ge40"]}, "outcome": "Two saddles were found on the path.", "values": [{"quantity": "barrier, with further reactions", "definition": "The energy of saddle 2 less that of the adsorbed complex. It's the path's largest rise from a minimum to a later saddle. The path itself starts 0.66 eV above the latter, and no barrier between those two was calculated. Each method takes its own largest such value, among the sound states that it calculated, so in RPBE it's from the adsorbed complex to saddle 1. It isn't that of the equation as written, since other bonds have changed too (in saddle 2, Ge39–Ge46 parted or parting).", "eV": {"r²SCAN+rVV10": 1.26, "HSE06-D3(BJ)": 1.55, "rev-vdW-DF2": 0.65, "RPBE": 1.12, "r²SCAN+rVV10 on a finer k-mesh": 1.3}, "agreement": "The slab's 3 methods with dispersion span 0.90 eV, or 71% of r²SCAN+rVV10's value.", "zero_point_term_to_add_eV": {"r²SCAN+rVV10": -0.03}}, {"quantity": "saddle's energy from the gas, with further reactions", "definition": "The energy of saddle 2 less that of the reactants apart. It's negative where the saddle lies below the gas's level. Each method takes its own largest such value, among the sound states that it calculated, so in RPBE it's from the reactants apart to saddle 1. It isn't that of the equation as written, since other bonds have changed too (in saddle 2, Ge39–Ge46 parted or parting).", "eV": {"r²SCAN+rVV10": 0.84, "HSE06-D3(BJ)": 1.2, "rev-vdW-DF2": 0.12, "RPBE": 0.94, "r²SCAN+rVV10 on a finer k-mesh": 0.89}, "agreement": "The slab's 3 methods with dispersion agree on the sign, and span 1.08 eV, or 129% of r²SCAN+rVV10's value. RPBE, without dispersion, has the same sign as r²SCAN+rVV10.", "zero_point_term_to_add_eV": {"r²SCAN+rVV10": -0.02}}, {"quantity": "reverse barrier, with further reactions", "definition": "The energy of saddle 2 less that of the path's end. It's the largest such rise on the way back from the path's end. Each method takes its own largest such value, among the sound states that it calculated, so in RPBE it's from the path's end to saddle 1. It isn't that of the equation as written, since other bonds have changed too (in saddle 2, Ge39–Ge46 parted or parting; in the path's end, Ge39–Ge46 parted).", "eV": {"r²SCAN+rVV10": 0.51, "HSE06-D3(BJ)": 0.63, "rev-vdW-DF2": 0.65, "RPBE": 0.95, "r²SCAN+rVV10 on a finer k-mesh": 0.54}, "agreement": "The slab's 3 methods with dispersion span 0.14 eV, or 27% of r²SCAN+rVV10's value.", "zero_point_term_to_add_eV": {"r²SCAN+rVV10": 0.01}}, {"quantity": "largest rise, with further reactions", "definition": "Each method's own largest rise from one state to a later one, between the reactants and the products, among the states that it calculated. In r²SCAN+rVV10 it's from the adsorbed complex to saddle 2. It isn't that of the equation as written, since other bonds have changed too (in saddle 2, Ge39–Ge46 parted or parting).", "eV": {"r²SCAN+rVV10": 1.26, "HSE06-D3(BJ)": 1.55, "rev-vdW-DF2": 0.65, "RPBE": 1.12, "r²SCAN+rVV10 on a finer k-mesh": 1.3}, "agreement": "The slab's 3 methods with dispersion span 0.90 eV, or 71% of r²SCAN+rVV10's value.", "zero_point_term_to_add_eV": {"r²SCAN+rVV10": -0.03}}, {"quantity": "adsorption energy", "definition": "The energy of the adsorbed complex less that of the reactants apart. It's negative where the gas binds, before it reacts. Only places near the reacting sites were searched.", "eV": {"r²SCAN+rVV10": -0.41, "HSE06-D3(BJ)": -0.35, "rev-vdW-DF2": -0.53, "RPBE": -0.19, "r²SCAN+rVV10 on a finer k-mesh": -0.41}, "agreement": "The slab's 3 methods with dispersion agree on the sign, and span 0.18 eV, or 44% of r²SCAN+rVV10's value. RPBE, without dispersion, has the same sign as r²SCAN+rVV10.", "zero_point_term_to_add_eV": {"r²SCAN+rVV10": 0.01}}, {"quantity": "reaction energy, with further reactions", "definition": "The energy of the path's end less that of the reactants apart. It's negative where the step releases energy. The product is the minimum in which this path ends, and may not be the lowest. It isn't that of the equation as written, since other bonds have changed too (in the path's end, Ge39–Ge46 parted).", "eV": {"r²SCAN+rVV10": 0.34, "HSE06-D3(BJ)": 0.57, "rev-vdW-DF2": -0.54, "RPBE": -0.01, "r²SCAN+rVV10 on a finer k-mesh": 0.35}, "agreement": "The slab's 3 methods with dispersion disagree on the sign, and span 1.11 eV, or 326% of r²SCAN+rVV10's value.", "zero_point_term_to_add_eV": {"r²SCAN+rVV10": -0.03}}], "notes": ["Where two minima follow each other on the path, the saddle between them wasn't located. They can differ in conformation or in bonding.", "The first search's path had its top at +0.84 eV from the reactants apart in r²SCAN+rVV10, and a saddle at which none of the step's bonds was clearly changing. So the search was repeated from another seed. That gave a path whose saddles and end reach +0.84 eV, and whose end, which may be no minimum or may have reacted further, lies at +0.34 eV. It was less sound or not clearly better, so this record gives the first. The first's end lies at +0.34 eV.", "No rate is given, since the barrier or the vibrations that were calculated don't support one."], "states": {"about": "All of these are r²SCAN+rVV10's, unless a key names another method. An atom's number is its place in the cell, and a bonded neighbour is any atom within about 1.3 times the sum of the covalent radii, which at a saddle can be a mere contact. Energies count from the surface before the step, with any arriving gas far away. An imaginary wavenumber is from DFT's curvature along a direction that the optimiser's model gave, so its size is a lower limit. Bader's charges are left out where their basins were doubtful, and on a slab with covalent bonds between like atoms, where their signs can mislead. Löwdin's are on another scale, and are too positive by the electrons that their orbitals miss, as their mean shows. Atoms' moments are Hirshfeld's. A slab's gap and edges are those of the whole thin slab at its k-points, surface states and underside included, so they aren't the material's own. Those points omit Γ, so they can overstate even the slab's gap, and serve only to compare states. The dipole is the whole cell's, and is positive where its positive end is on top.", "in_order": [{"state": "the surface before the step", "is": "a minimum", "lengths_Å": {"Ge46–Ge40": 2.44}, "bonded_neighbours_Å": {"Ge40": "Ge50 2.44, Ge46 2.44, Ge49 2.44, Ge31 2.45", "Ge46": "Br64 2.31, Ge39 2.44, Ge40 2.44, Ge37 2.44"}, "loewdin_charges_e": {"Ge40": -0.01, "Ge46": 0.26, "mean of all atoms": 0.03}, "gap_eV": {"r²SCAN+rVV10": 1.31, "HSE06-D3(BJ)": 1.69}, "band_edges_from_the_vacuum_eV": {"r²SCAN+rVV10": {"highest_filled": -5.82, "lowest_empty": -4.51}, "HSE06-D3(BJ)": {"highest_filled": -6.05, "lowest_empty": -4.36}}, "dipole_e_Å": -0.87}, {"state": "the arriving gas", "is": "an atom of Br", "bonded_neighbours_Å": {"Br73": "none"}, "loewdin_charges_e": {"Br73": 0.01, "mean of all atoms": 0.01}, "moments_muB": {"molecule": 1.0, "Br73": 1.0}}, {"state": "the adsorbed complex", "is": "a minimum off the path, the lowest that was found with the gas whole, which may lie at another site", "energy_eV": -0.41, "lengths_Å": {"Br73–Br72": 2.86, "Br73–Br64": 3.73}, "bonded_neighbours_Å": {"Br64": "Ge46 2.30", "Br72": "Ge54 2.35, Br73 2.86", "Br73": "Br72 2.86"}, "loewdin_charges_e": {"Br64": -0.11, "Br72": -0.01, "Br73": -0.19, "mean of all atoms": 0.03}, "moments_muB": {"cell": 1.0, "Br73": 0.69, "Br72": 0.17}, "gap_eV": {"r²SCAN+rVV10": 0.26, "HSE06-D3(BJ)": 0.74}, "dipole_e_Å": -1.18, "other_bonds_since_the_reactants": "Br72–Br73 formed"}, {"state": "the path's start", "is": "a minimum", "energy_eV": 0.25, "lengths_Å": {"Ge46–Br73": 3.45, "Ge46–Ge40": 2.42}, "other_bonds_since_the_reactants": "Br64–Br73 and Br72–Br73 formed"}, {"state": "saddle 1", "is": "a saddle", "energy_eV": 0.31, "lengths_Å": {"Ge46–Br73": 2.76, "Ge46–Ge40": 2.47}, "angles_deg": {"Ge40–Ge46–Br73": 146}, "imaginary_wavenumber_per_cm": 19, "bonded_neighbours_Å": {"Ge40": "Ge49 2.44, Ge31 2.44, Ge50 2.44, Ge46 2.47", "Ge46": "Br64 2.43, Br73 2.76, Ge37 2.44, Ge39 2.47, Ge40 2.47", "Br73": "Ge46 2.76"}, "loewdin_charges_e": {"Ge40": -0.03, "Ge46": 0.29, "Br73": -0.21, "mean of all atoms": 0.03}, "gap_eV": {"r²SCAN+rVV10": 0.0, "HSE06-D3(BJ)": 0.0}, "dipole_e_Å": -0.85}, {"state": "intermediate 1", "is": "a minimum", "energy_eV": 0.31, "lengths_Å": {"Ge46–Br73": 2.57, "Ge46–Ge40": 2.48}}, {"state": "intermediate 2", "is": "a minimum", "energy_eV": 0.39, "lengths_Å": {"Ge46–Br73": 2.43, "Ge46–Ge40": 2.6}}, {"state": "saddle 2", "is": "a saddle", "energy_eV": 0.84, "lengths_Å": {"Ge46–Br73": 2.4, "Ge46–Ge40": 3.57}, "angles_deg": {"Ge40–Ge46–Br73": 140}, "imaginary_wavenumber_per_cm": 38, "bonded_neighbours_Å": {"Ge40": "Ge49 2.49, Ge50 2.51, Ge31 2.51, Br64 2.87", "Ge46": "Br64 2.33, Br73 2.40, Ge37 2.77, Ge39 2.80", "Br73": "Ge46 2.40"}, "loewdin_charges_e": {"Ge40": -0.02, "Ge46": 0.39, "Br73": -0.17, "mean of all atoms": 0.03}, "gap_eV": {"r²SCAN+rVV10": 0.0, "HSE06-D3(BJ)": 0.0}, "dipole_e_Å": -0.95, "other_bonds_since_the_reactants": "Ge40–Br64 formed"}, {"state": "the path's end", "is": "a minimum", "energy_eV": 0.34, "lengths_Å": {"Ge46–Br73": 2.35, "Ge46–Ge40": 4.31}, "bonded_neighbours_Å": {"Ge40": "Ge31 2.49, Ge49 2.49, Ge50 2.51", "Ge46": "Br73 2.35, Br64 2.37, Br65 2.82, Br70 2.90", "Br73": "Ge46 2.35"}, "loewdin_charges_e": {"Ge40": -0.04, "Ge46": 0.41, "Br73": -0.17, "mean of all atoms": 0.03}, "gap_eV": {"r²SCAN+rVV10": 0.0, "HSE06-D3(BJ)": 0.0}, "dipole_e_Å": -0.88, "other_bonds_since_the_reactants": "Ge46–Br65 and Ge46–Br70 formed, and Ge37–Ge46 and Ge39–Ge46 parted"}]}, "structures": {"about": "Positions in Å of the reacting groups and the atoms that hold them, with the vacuum along +z. The minima and saddles are r²SCAN+rVV10's. The slab is periodic in its plane, so two bonded atoms may be printed a cell apart.", "the path's start": "Ge31 6.02 8.08 11.56; Ge37 1.99 8.09 14.09; Ge39 3.98 4.63 14.27; Ge40 6.02 8.08 13.99; Ge46 4.03 7.01 14.85; Ge49 8.01 6.93 14.82; Ge50 6.01 10.38 14.77; Br64 4.41 7.63 17.08; Br65 1.97 10.43 17.16; Br70 -0.15 7.01 17.15; Br72 1.58 2.75 17.07; Br73 2.95 5.22 17.60", "saddle 1": "Ge31 6.01 8.08 11.60; Ge37 1.99 8.08 14.14; Ge39 4.01 4.64 14.15; Ge40 5.95 8.05 14.05; Ge46 3.97 6.94 15.02; Ge49 7.98 6.94 14.82; Ge50 6.02 10.38 14.76; Br64 4.53 8.04 17.12; Br65 1.88 10.51 17.17; Br70 -0.28 7.04 17.17; Br72 1.69 2.96 17.09; Br73 2.94 5.59 17.19", "saddle 2": "Ge31 6.01 8.09 11.70; Ge37 2.12 8.03 14.24; Ge39 4.02 4.84 14.26; Ge40 5.66 7.89 14.18; Ge46 3.15 6.51 16.32; Ge49 7.88 6.93 14.79; Ge50 5.97 10.30 14.79; Br64 5.13 7.56 16.98; Br65 2.07 10.39 17.20; Br70 -0.09 6.96 17.01; Br72 1.95 3.26 17.02; Br73 2.76 6.10 18.65", "the path's end": "Ge31 6.00 8.07 11.70; Ge37 2.04 8.02 14.19; Ge39 4.00 5.03 14.13; Ge40 5.65 7.89 14.16; Ge46 2.62 7.63 17.21; Ge49 7.87 6.95 14.81; Ge50 5.98 10.28 14.83; Br64 4.80 6.72 17.33; Br65 2.09 10.40 17.12; Br70 -0.17 6.86 17.06; Br72 2.05 3.62 17.14; Br73 2.23 7.72 19.52"}, "notes_on_the_results": {"doubts": ["The path's start lies 0.66 eV above the adsorbed complex. No path up to it was converged, so a higher saddle may lie there.", "By the path's end, Ge37–Ge46 and Ge39–Ge46 parted too. The equation doesn't show that, and the energies include it.", "Another proposed path, which might be lower, came to nothing in DFT. The etchant had already reacted where the path began.", "In saddle 1, intermediate 1, intermediate 2, saddle 2 and the path's end the total moment doesn't fit the number of electrons, since levels are partly filled over the k-points. That is no true spin state of one reacting site.", "At saddle 2 none of the step's own bonds is clearly forming or breaking: each is either well beyond a bond's length or little changed by the unstable mode, in which Ge46 moves most. So it's either a very loose saddle or that of another motion on the way, such as a group's turning. Values that rest on it are this path's, and a better path may lie lower.", "The single point of the path's start has a force of 0.29 eV/Å, where the run that made its structure had 0.02.", "The program warned of the electronic state or energy of the path's start (changed spin)."]}, "run_times": ["r²SCAN+rVV10 relaxation, with the learned potential PET-MAD choosing the steps, 10 runs (72 to 73 atoms): 64 to 8,176 s each on 16 vCPUs (AMD EPYC, Intel Xeon, Intel Xeon 6975P-C).", "r²SCAN+rVV10 single point, with a search for lower electronic states, 22 runs (72 to 73 atoms): 94 to 1,008 s each on 16 vCPUs (AMD EPYC, AMD EPYC 9755, Intel Xeon, Intel Xeon 6975P-C).", "search for the step's paths with the learned potential PET-MAD and D3(BJ), 2 runs (73 atoms): 812 to 3,006 s each on 16 vCPUs (AMD EPYC, Intel Xeon).", "starts for a second search with the learned potential PET-MAD and D3(BJ), 2 runs (73 atoms): 108 to 128 s each on 8 vCPUs (Intel Xeon).", "searches for saddles and their ends with a learned potential, and not DFT, 2 runs (73 atoms): 56 to 65 s each on one shared H100.", "single points on a second search's paths with the learned potential PET-MAD and D3(BJ), 2 runs (73 atoms): 25 to 27 s each on 4 vCPUs (AMD EPYC).", "r²SCAN+rVV10 relaxation of a molecule in the DFT code, with the learned potential PET-MAD choosing the steps (1 atoms): 67 s on 8 vCPUs (AMD EPYC).", "r²SCAN+rVV10 single point of a molecule in the DFT code, with a search for lower electronic states, 2 runs (1 atoms): 63 to 131 s each on 8 vCPUs (AMD EPYC, AMD EPYC 9755).", "r²SCAN+rVV10 search for saddles and their ends in the DFT code, with the learned potential PET-MAD choosing the steps, 3 runs (73 atoms): 8,549 to 15,234 s each on 16 vCPUs (AMD EPYC, Intel Xeon Platinum 8259CL).", "search for the lowest product with the learned potential PET-MAD and D3(BJ) (73 atoms): 312 s on 16 vCPUs (AMD EPYC).", "first guesses at the step's saddles with the learned potential PET-MAD and D3(BJ) (73 atoms): 181 s on 16 vCPUs (AMD EPYC).", "relaxations with a learned potential, and not DFT (73 atoms): 17 s on one shared H100.", "rev-vdW-DF2 single point of a molecule in the DFT code, with a search for lower electronic states (1 atoms): 55 s on 8 vCPUs (AMD EPYC).", "RPBE single point of a molecule in the DFT code, with a search for lower electronic states (1 atoms): 26 s on 8 vCPUs (AMD EPYC).", "HSE06-D3(BJ) single point of a molecule in the DFT code, with a search for lower electronic states (1 atoms): 24 s on 8 vCPUs (AMD EPYC).", "rev-vdW-DF2 single point, with a search for lower electronic states (72 atoms): 158 s on 16 vCPUs (AMD EPYC).", "RPBE single point, with a search for lower electronic states (72 atoms): 153 s on 16 vCPUs (Intel Xeon).", "HSE06-D3(BJ) single point, with a search for lower electronic states (72 atoms): 23 s on one H100.", "r²SCAN+rVV10 single point, with a search for lower electronic states (72 atoms): 179 s on 32 vCPUs (AMD EPYC).", "rev-vdW-DF2 single points on 4 structures in the DFT code, with a search for lower electronic states, 2 runs (73 atoms): 535 to 620 s each on 16 vCPUs (AMD EPYC, Intel Xeon).", "RPBE single points on 4 structures in the DFT code, with a search for lower electronic states, 2 runs (73 atoms): 407 to 601 s each on 16 vCPUs (AMD EPYC, Intel Xeon).", "HSE06-D3(BJ) single points on 4 structures in the DFT code, with a search for lower electronic states, 2 runs (73 atoms): 91 to 95 s each on one H100.", "r²SCAN+rVV10 single points on 4 structures in the DFT code, with a search for lower electronic states, 2 runs (73 atoms): 1,891 to 3,313 s each on 32 vCPUs (AMD EPYC, Intel Xeon).", "r²SCAN+rVV10 force constants by finite differences in the DFT code, 9 runs (72 to 73 atoms): 1,022 to 2,549 s each on 16 vCPUs (AMD EPYC, Intel Xeon).", "r²SCAN+rVV10 force constants by finite differences in the DFT code (1 atoms): 67 s on 8 vCPUs (AMD EPYC).", "search for open lines to the bond with the learned potential PET-MAD and D3(BJ) (73 atoms): 241 s on 16 vCPUs (AMD EPYC).", "r²SCAN+rVV10 search for a direct attack in the DFT code, with the learned potential PET-MAD choosing the steps, 6 runs (73 atoms): 3,880 to 10,018 s each on 16 vCPUs (AMD EPYC 9755, Intel Xeon 6975P-C, Intel Xeon Platinum 8259CL).", "search for an intact product with the learned potential PET-MAD and D3(BJ) (73 atoms): 239 s on 16 vCPUs (Intel Xeon)."]}